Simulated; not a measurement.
{"formula": "MgRhPd2B", "space_group": "P4/mmm", "property": "optical response and colour of a metal", "method": {"name": "r²SCAN", "program": "dft", "known_error": "In our tests on 21 metals, its reflectance near 633 nm missed the measured one by 4 percentage points in the median, but by 19 to 28 in copper, TiN and AuAl₂, and in an earlier test by 38 in VN."}, "notes": ["The spectrum is that of independent particles, without local fields or spin–orbit coupling. The free electrons' damping isn't calculated, but taken as 0.1 eV. The transitions between bands are smeared by 0.1 eV, and their lifetimes, which would smooth peaks and dips, are left out.", "A reflectance is a flat surface's at normal incidence, and the colour is that of its mirror reflection in daylight. They and ε are means over polarisations. The film is free-standing and has that mean ε, and the sunlight is AM1.5G. The sphere is far smaller than the wavelength, and a value for a range is a mean over photon energy."], "caution": "Some of these results are doubtful; see the notes after them.", "values": {"unscreened_plasma_energy_of_free_electrons_eV": null, "polarisation_of_plasmon_and_onset": "none, as they are those of the mean ε", "lowest_plasmon_eV": null, "interband_onset_eV": null, "reflectance_percent": {"450 nm": 63, "550 nm": 67, "633 nm": 63, "650 nm": 62}, "permittivity_at_633_nm": {"ε1": -0.88, "ε2": 36}, "interband_ε2": {"0.5 eV": 30, "0.75 eV": 34, "1 eV": 39, "1.25 eV": 38, "1.5 eV": 34, "2 eV": 35, "3 eV": 8.7, "5 eV": 4.2}, "plasmonic_quality_−ε1/ε2_at_633_nm": 0.02, "colour_CIELAB": {"L*": 85, "a*": -3, "b*": 3, "C*": 4}, "sunlight_absorbed_by_an_opaque_piece_percent": 39, "daylight_through_a_10_nm_film_percent": 15, "width_of_hyperbolic_range_eV": 0.0, "absorption_of_a_small_sphere_in_water_um2_per_um3": {"400 to 700 nm": 16, "700 to 1350 nm": 3.3}, "mean_interband_ε2_from_800_to_2500_nm": 36}, "structure": {"cell": {"a": 4.144, "c": 4.07}, "sites": [["Mg", "1a", 0, 0, 0], ["Rh", "1c", 0.5, 0.5, 0], ["Pd", "2e", 0, 0.5, 0.5], ["B", "1d", 0.5, 0.5, 0.5]], "relaxed_in": "r²SCAN", "starting_structure": "a calculated one from the Alexandria database"}, "ground_state": {"method": "r²SCAN", "program": "dft", "energy_above_hull_meV_per_atom": 68, "magnetic_order": "none"}, "notes_on_the_results": {"notes": ["In this method it is a semimetal, whose few free carriers depend on how the Fermi level is smeared. Their plasma energy comes out about 1.4 eV (1.4 across c and 1.5 along c), which is too rough to count as a value, and the plasmon gets none either.", "Up to 8 eV, the mean ε₂ of the transitions between bands has local peaks of 40 at 1.1 eV and 5.1 at 6.5 eV. It is already over 1 at 0.3 eV, the lowest energy that is looked at, so no onset is given.", "At 633 nm, by axis, ε is 0.48 + 31i across c and −3.6 + 47i along c. Depending on the polarisation, it reflects 60% across c and 68% along c, a contrast of 7 points by the unrounded values.", "Between 0.5 and 5 eV, a small sphere of it in water absorbs with its most prominent peak at 4.36 eV, where its cross-section for each volume is 77 μm² per μm³ and ε is −1.2 + 4.7i. The sphere's plasmon needs ε₁ near −3.5 and a small ε₂.", "From 4.82 eV to 5.55 eV, ε₁ is negative for one polarisation and positive for another, and that is the widest of several such stretches. But to count as hyperbolic it has to be larger in size than ε₂ in both, and no such range is 0.05 eV wide. Within that stretch it comes nearest at 5.32 eV, where ε is 1.0 + 4.0i across c and −0.93 + 3.5i along c."]}, "run_times": {"this_property": ["r²SCAN single point with independent-particle optics (5 atoms, 864 k-points, 73 bands, k·p interpolation between the k-points): 54 s on 4 vCPUs (AMD EPYC)."]}}